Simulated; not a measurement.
{"formula": "InN", "space_group": "P6_3mc", "property": "relaxed structure and ground state", "method": {"name": "r²SCAN", "program": "dft", "in_general": "The crystal is relaxed with density functional theory in a plane-wave PAW code, using r²SCAN, a meta-GGA functional, with spin. DFT starts from a learned potential's guess (PET-MAD or PET-OMat) where that lies near the starting structure, and from the starting structure too where the guess goes far. A few collinear magnetic orders are tried wherever a moment survives, and the relaxation keeps the starting symmetry unless such an order lowers it. All this is at 0 K, for perfectly ordered crystals, without zero-point energy, spin–orbit coupling, a Hubbard U or long-range dispersion forces."}, "values": {"volume_Å3_per_atom": 15.59, "density_g_per_cm3": 6.86, "formation_energy_eV_per_atom": -0.1, "cohesive_energy_eV_per_atom": 3.69, "band_gap_eV": 0.07, "least_direct_gap_eV": 0.07, "magnetic_order": "none"}, "structure": {"cell": {"a": 3.548, "c": 5.722}, "sites": [["In", "2b", "1/3", "2/3", 0], ["N", "2b", "1/3", "2/3", 0.3794]], "relaxed_in": "r²SCAN", "starting_structure": "a measured one from the Crystallography Open Database", "before_relaxation": {"space_group": "P6_3mc", "cell": {"a": 3.533, "c": 5.693}, "sites": [["In", "2b", "1/3", "2/3", 0], ["N", "2b", "1/3", "2/3", 0.375]]}}, "measured": ["Measured at an unlisted temperature: a = 3.533 Å and c = 5.693 Å (Juza and Hahn, Zeitschrift für anorganische und allgemeine Chemie, 1938; COD 1010169). Cells that old were often given in kX units, and so may be 0.2% too short. The relaxed volume is 1.4% larger. In the measured cell, the relaxed fractional coordinates put every atom within 0.02 Å of its measured place."], "notes_on_the_results": {"notes": ["Relaxed InN: space group P6_3mc, 4 atoms in the primitive cell, 15.59 Å³ per atom, 6.86 g/cm³", "Neighbours: In has 4 N (3 at 2.16 and 1 at 2.17 Å) [InN₄ tetrahedron]. N has 4 In (3 at 2.16 and 1 at 2.17 Å). The shortest In–In distance is 3.52 Å.", "Formation energy: −0.100 eV per atom, from tetragonal In (space group I4/mmm) and N₂ molecules.", "Magnetism: no moments survive from a start with parallel spins.", "Band gap (r²SCAN): 0.07 eV, direct, at Γ."]}, "run_times": {"this_calculation": ["r²SCAN single point, 3 runs (4 atoms): from 2 s (600 k-points, light settings) to 6 s (196 k-points, spin-polarised) on 4 vCPUs (Intel Xeon), summing to 13 s.", "r²SCAN relaxation (4 atoms, 847 k-points, 4 steps): 13 s on 4 vCPUs (Intel Xeon).", "r²SCAN relaxation (4 atoms, 4,332 k-points, 2 steps): 10 s on 16 vCPUs (Intel Xeon).", "r²SCAN single point with band energies, 2 runs (4 atoms, 847 k-points): 4 s (bands at 3 k-points) and 9 s (bands at 300 k-points) on 4 vCPUs (Intel Xeon).", "Together these used 5.3 vCPU-minutes."]}}